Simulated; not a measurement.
{"formula": "YPu5P6", "space_group": "C2/m", "property": "orbital make-up of the electronic states", "method": {"name": "r²SCAN, with Löwdin's projections of the states", "program": "our DFT code", "known_error": "In our tests on 61 crystals, our DFT code and VASP agreed within 0.05 eV on a centre and 1 point on a share nine times in ten, but another choice of orbitals often changes a share by 10 to 60% of itself, and typically moves a centre by 0.1 eV, or by 0.3 for an early metal's d and 0.7 for a metal's p."}, "notes": ["Our DFT code projects the states on free atoms' orbitals, made orthogonal by Löwdin's method, and our own script averages over energy, so counts and shares are approximate.", "A shell's centre is the mean energy of the middle 80% of its filled states, over all its element's atoms, and its marks are the means around their 10% and 90% points. Its count includes its share of the bonds, so a formally empty shell has one too.", "Energies are from the Fermi level, and states are counted down to −12 eV, or −17 for Y 4d, Pu 6d and P 3p. A shell may have gaps between its marks, so its centre is a mean and needn't be a level. Weight in a distant band can pull a mark far out, and the centre too.", "In reality the 5f states of Pu are much changed by spin–orbit coupling and by correlation, which are left out, so their figures are only a rough guide.", "Densities of states are of both spins, and are converged to about 5%, except beside narrow peaks and in dips. Those at the Fermi level are averaged over about 0.1 eV, so beside a steep edge they take in its tail.", "The rest of the states lies in shells that aren't named, such as most elements' outer s, or in no orbital, as between the atoms. Most metals' empty p shells aren't projected on, so their neighbours' counts and shares take in part of that weight.", "The d shells of Y and Pu are wide enough to take in part of the neighbours' states, so their weight in the filled states and at the Fermi level can be too high.", "The remaining notes are on the crystal's structure and ground state.", "A partly filled 5f shell has several states in r²SCAN, and a calculation can end in one that is up to 0.1 eV per atom above the lowest, with another gap and another ranking of the magnetic orders. In our tests, r²SCAN's volumes for metals with moments on plutonium ran from 6% too small to 10% too large.", "The ground state's moments on plutonium are the spins alone, without the orbital moments that spin–orbit coupling brings. The real moments on plutonium, and their order, may be quite different, and in many such metals they vanish.", "DFT can miss strong correlation in the 5f bands of plutonium, so the real states at the Fermi level may be quite different.", "r²SCAN can give a metal moments that are too large, or that the real one lacks, and can choose the wrong order."], "caution": "The crystal's structure or ground state is in some doubt; see the notes after the results.", "structure": {"cell": {"a": 7.006, "b": 12.128, "c": 7.013, "beta": 109.47}, "sites": [["Y", "2a", 0, 0, 0], ["Pu", "2d", 0, 0.5, 0.5], ["Pu", "4g", 0, 0.3334, 0], ["Pu", "4h", 0, 0.1661, 0.5], ["P", "4i", 0.2512, 0, 0.7497], ["P", "8j", 0.2498, 0.333, 0.751]], "relaxed_in": "r²SCAN", "starting_structure": "a calculated one from the Alexandria database"}, "values": {"filled_shells": {"Y 4d": {"electrons_per_atom": 1.8, "centre_eV": null, "lower_mark_eV": null, "upper_mark_eV": -1.0}, "Pu 6d": {"electrons_per_atom": 2.4, "centre_eV": null, "lower_mark_eV": null, "upper_mark_eV": -1.0}, "Pu 5f": {"electrons_per_atom": 5.2, "centre_eV": -1.21, "lower_mark_eV": -2.2, "upper_mark_eV": -0.2}, "P 3p": {"electrons_per_atom": 3.6, "centre_eV": -2.41, "lower_mark_eV": -3.8, "upper_mark_eV": -1.4}}, "states_at_the_fermi_level_per_eV_per_atom": 0.88, "mean_states_per_eV_per_atom_in_ranges_from_the_fermi_level": {"−1.5 to 0 eV": 1.31, "−0.3 to 0 eV": 1.08, "0 to 0.3 eV": 1.24, "0 to 1.5 eV": 0.82}, "shares_at_the_fermi_level_percent": {"Pu 5f": 85, "Pu 6d": 9, "P 3p": 3, "Y 4d": 2, "the rest": 1}, "states_at_the_fermi_level_per_eV_per_atom_of_its_element": {"Y 4d": 0.16, "Pu 6d": 0.19, "Pu 5f": 1.8, "P 3p": 0.056}}, "ground_state": {"method": "r²SCAN", "program": "our DFT code", "energy_above_hull_meV_per_atom": 0, "magnetic_order": "ferromagnetic"}, "notes_on_the_results": {"notes": ["Part of Y 4d lies far down, among the s bands, which pull its lower mark down to −8.4 eV, and can pull its centre too, which comes out at −2.71 eV, so neither is given as a value.", "Part of Pu 6d lies far down, among the s bands, which pull its lower mark down to −9.8 eV, and can pull its centre too, which comes out at −3.46 eV, so neither is given as a value.", "Within 1.5 eV of the Fermi level the density of states, per eV and atom and averaged over about 0.1 eV, is highest (2.55) at the lower end of that range. Within 1.5 eV of the Fermi level it is lowest (0.33) at +0.90 eV.", "The remaining notes are on the crystal's structure and ground state.", "Spin–orbit coupling takes the ground state's density of states at the Fermi level from 0.88 to 1.11 per eV per atom. So large a change may come from a sharp peak, and is then unreliable."]}, "run_times": {"this_property": ["Our DFT code, r²SCAN single point with density of states (12 atoms, 6×6×6 k-mesh, 1,440-point k-mesh for the density of states, spin-polarised): 5.9 min on 16 vCPUs (AMD EPYC)."]}}